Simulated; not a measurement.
{"formula": "Co3(PO4)4", "space_group": "P2_1/c", "property": "Bader charges", "method": {"name": "r²SCAN+U (U = 2.3 eV on Co), with Bader's analysis of the density", "program": "our DFT code", "known_error": "In our tests on over 100 crystals, our DFT code's and VASP's mean charges of an element differed by 0.01 e in the median, and by about 0.3 e at most, in perchlorates, where our DFT code's match a calculation with all the electrons."}, "notes": ["Sites are numbered by element in the order of the structure's list, and are given only where an element's atoms differ by 0.05 e or more.", "A Bader charge is not an oxidation state: in a salt it's usually smaller, and in an alloy it also counts how the atoms share the space.", "Our own script averages the atoms' charges, and gives any maximum of the density on a bond between two like atoms of a non-metal or metalloid to those atoms.", "The remaining notes are on the crystal's structure and ground state.", "In our tests on oxides, the gap in r²SCAN with a U missed measured ones by 0.5 eV on average, and was about as often too wide as too narrow.", "r²SCAN+U can choose the wrong magnetic order, or give one to a crystal that really has none."], "caution": "The crystal's structure or ground state is in some doubt; see the notes after the results.", "structure": {"cell": {"a": 8.458, "b": 4.913, "c": 15.417, "beta": 115.92}, "sites": [["Co", "2a", 0, 0, 0], ["Co", "4e", 0.297, 0.0782, 0.2904], ["P", "4e", 0.0226, 0.5286, 0.1426], ["P", "4e", 0.4235, 0.0398, 0.1204], ["O", "4e", -0.0403, 0.1311, 0.5449], ["O", "4e", 0.056, 0.6742, 0.6268], ["O", "4e", 0.1326, 0.5053, 0.8317], ["O", "4e", 0.1878, 0.092, 0.7213], ["O", "4e", 0.2444, 0.0795, 0.0368], ["O", "4e", 0.4126, 0.0095, 0.2158], ["O", "4e", 0.4742, 0.203, 0.8938], ["O", "4e", 0.4541, 0.7275, 0.8798]], "relaxed_in": "r²SCAN+U (U = 2.3 eV on Co)", "starting_structure": "a calculated one from the Materials Project"}, "values": {"mean_charges_e": {"Co": 1.89, "P": 3.89, "O": -1.33}, "charges_of_unlike_sites_e": {"O1": -1.18, "O2": -1.45, "O3": -1.37, "O4": -1.45, "O5": -1.39, "O6": -1.41, "O7": -1.22, "O8": -1.14}, "mean_basin_volumes_Å3": {"Co": 8.0, "P": 2.8, "O": 15.4}}, "ground_state": {"method": "r²SCAN+U", "program": "our DFT code", "energy_above_hull_meV_per_atom": 179, "magnetic_order": "ferrimagnetic", "kind_of_order_is_decided_in_this_method": false}, "notes_on_the_results": {"notes": ["The basins leave out 2% of the cell, where the density is under 0.001 electrons per bohr³.", "The remaining notes are on the crystal's structure and ground state.", "The crystal's relaxation moved far from the starting structure."]}, "run_times": {"this_property": ["Our DFT code, r²SCAN+U single point with Bader charges (46 atoms, 80 k-points, spin-polarised): 5.4 min on 16 vCPUs (Intel Xeon)."]}}